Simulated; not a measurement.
{"molecule": "SiMe2(SMe)", "what": "The cross section and rate for the ionisation of (methanethiolato)dimethylsilicon by electrons, with its polarisability, in the gas", "formula": "C3H9SSi", "ligands": {"Me": "methyl", "SMe": "methanethiolato"}, "about": "Each species is calculated as one molecule in vacuum, in its lowest form found. Molecules are chosen to fill series, and some have never been made.", "series": ["The ions of MMe2(SMe), in the gas", "The ions of Si(SMe)X2, in the gas", "The ions of SiMe2X, in the gas"], "method": {"structure": "The lowest form found of the neutral, a doublet, from starts that the learned potential OrbMol-v2 proposed. It was relaxed in ωB97X-D3(BJ), in PySCF.", "cross_section": "The binary-encounter-Bethe (BEB) model of Kim and Rudd (Phys. Rev. A 50, 3954), a formula with no fitted constant, on the binding and kinetic energies of Hartree–Fock orbitals from PySCF 2.15.1. Those are in def2-TZVP. The level with the largest share (93%) of the orbital that ωB97X-D3(BJ)'s ion lacks is moved to ωB97M-V's vertical ionisation energy, as is any that lies above that, and the others keep Hartree–Fock's energies, which are often too deep. The rates depend strongly on those levels, so they're rougher than the peak. It's the total over all the ions that a collision gives, but leaves out excitation followed by autoionisation. Orbitals of like energies are listed together. Atoms beyond Ne have that basis uncontracted, and SBKJC core potentials, after Huo and Kim (Chem. Phys. Lett. 319, 576). Ionisation from those cores is left out.", "on_G₀W₀'s_levels": "The same sum, on ωB97X-D3(BJ)'s orbitals in that basis, with their binding energies from PySCF's G₀W₀ (density-fitted, by analytic continuation), and with no level moved. Each estimates a band of the photoelectron spectrum, without spin–orbit coupling, though beyond about 20 eV a real band often breaks up into satellites. Levels that DFT puts deeper than 40 eV only keep DFT's energies, and are marked so. A level's make-up is Löwdin's, in the free atoms' orbitals. Each spin has levels of its own, which only roughly stand for the ion's multiplets.", "dipole_and_polarisability": "ωB97M-V without its VV10 term, in PySCF, with all electrons in x2c-TZVPPall and diffuse functions. The polarisability is the electronic part alone, from the dipole in small static fields."}, "checks_against_measurements": ["On 13 measured peak cross sections of main-group molecules (etchants, CO2 and halides of Si, Ga, Ge and Sn), BEB on Hartree–Fock's levels is off by a mean of 1.54 Å² (20.6%), and it misses the limits that were set beforehand (20% in values, 50% in their differences, and 85% of those with the right sign). Its mean signed error is -9.8%, and its largest is 3.71 Å². Its differences between related molecules are 38% off, and 10 of the 11 that are clearly not zero have the right sign. On those 13, BEB on G₀W₀'s levels is off by 22.7%, and misses the limits too. On 7 more (alcohols, oxides of nitrogen and C2H2), which are too few to judge, the two are off by 12.5% and 20.6%, or 16.1% and 19.5% with a rough value for SiMe4.", "The rates, and the cross sections away from the peak, aren't checked.", "On 240 measured photoelectron bands up to 20 eV, of 50 small closed-shell molecules with no metal (matched in order), G₀W₀ is off by a mean of 0.24 eV (1.6%) and at most 1.0 eV, which passes the limit of 3% that was set beforehand. On 58 measured first bands of closed shells, many with heavy atoms, G₀W₀ is off by a mean of 0.15 eV (1.3%) and at most 0.5 eV, which passes the limit of 3% that was set beforehand. Radicals' aren't checked.", "On 16 measured polarisabilities (of hydrides, halides, three metallocenes and OsO4), ωB97M-V is off by a mean of 0.31 Å³ (3.6%), which passes the limit of 6% that was set beforehand, as do its trends. It had no case like this one, so this counts as unchecked."], "vertical_ionisation_energy_eV": {"ωB97M-V": 6.98, "PBE0-D3(BJ)": 7.12, "r²SCAN-D4": 7.11, "B2GP-PLYP-D3(BJ)": 7.06, "CCSD(T)": 7.1}, "Hartree–Fock_orbitals_[binding_eV,kinetic_eV,electrons]": [[8.0, 18.7, 1, "moved to the ionisation energy"], [9.5, 19.7, 1], [10.1, 19.3, 1], [11.0, 22.2, 1], [11.4, 22.3, 1], [11.9, 27.8, 1], [12.1, 28.0, 1], [13.3, 25.1, 2], [14.9, 26.0, 4], [15.3, 24.6, 3], [15.7, 23.6, 2], [16.0, 24.2, 3], [16.8, 20.3, 1], [17.5, 18.1, 1], [23.1, 23.1, 2], [25.3, 33.0, 2], [26.0, 30.0, 2], [28.0, 22.4, 2], [305.5, 435.9, 6]], "BEB_cross_section_Å²": {"8 eV": 0.221, "10 eV": 0.686, "12 eV": 1.49, "15 eV": 3.14, "20 eV": 6.85, "30 eV": 11.9, "50 eV": 15.6, "70 eV": 16.0, "100 eV": 15.2, "200 eV": 11.6, "500 eV": 6.58, "1000 eV": 3.93}, "its_peak": {"eV": 66, "Å²": 16.1}, "BEB_rate_coefficient_for_Maxwellian_electrons_m³_per_s": {"kT = 2 eV": {"value": 9.3e-16, "with_the_methods'_highest_and_lowest_ionisation_energies": [8.7e-16, 9.3e-16]}, "kT = 3 eV": {"value": 5.2e-15, "with_the_methods'_highest_and_lowest_ionisation_energies": [5.1e-15, 5.2e-15]}, "kT = 5 eV": {"value": 2.7e-14, "with_the_methods'_highest_and_lowest_ionisation_energies": [2.7e-14, 2.7e-14]}, "kT = 10 eV": {"value": 1.2e-13, "with_the_methods'_highest_and_lowest_ionisation_energies": [1.2e-13, 1.2e-13]}}, "on_G₀W₀'s_levels": {"G₀W₀_levels_[binding_eV,kinetic_eV,electrons,make-up]": [[7.4, 18.7, 1, "47% Si 3p, 24% S 3p"], [9.2, 20.1, 1, "82% S 3p"], [9.5, 20.0, 1, "72% S 3p"], [10.5, 22.7, 1, "58% S 3p"], [10.8, 22.9, 1, "54% S 3p"], [11.3, 28.5, 2, "65% C 2p"], [12.6, 25.7, 2, "40% C 2p, 34% S 3p"], [14.0, 26.6, 4, "59% C 2p, 37% H 1s"], [14.5, 24.7, 4, "58% C 2p, 33% H 1s"], [14.9, 24.2, 4, "58% C 2p, 30% H 1s"], [15.6, 19.9, 1, "45% C 2p"], [15.9, 18.7, 1, "41% C 2p, 24% Si 3s"], [20.4, 24.7, 2, "32% S 3s, 22% C 2s"], [22.3, 33.9, 2, "52% C 2s, 37% H 1s"], [22.8, 30.4, 2, "50% C 2s, 34% H 1s"], [24.1, 21.9, 2, "34% S 3s, 32% C 2s"], [279.6, 435.5, 6, "99% C 1s", "DFT's"]], "BEB_cross_section_Å²": {"8 eV": 0.108, "10 eV": 0.615, "12 eV": 1.6, "15 eV": 3.6, "20 eV": 7.86, "30 eV": 13.4, "50 eV": 17.3, "70 eV": 17.6, "100 eV": 16.6, "200 eV": 12.6, "500 eV": 7.1, "1000 eV": 4.23}, "its_peak": {"eV": 64, "Å²": 17.7}, "BEB_rate_coefficient_for_Maxwellian_electrons_m³_per_s": {"kT = 2 eV": 9e-16, "kT = 3 eV": 5.6e-15, "kT = 5 eV": 3e-14, "kT = 10 eV": 1.4e-13}, "agreement": "Its first level, at 7.41 eV, is 6% above ωB97M-V's vertical ionisation energy. Its peak is 10% above that on Hartree–Fock's levels, and its rate at kT = 3 eV is 6% above theirs."}, "in_ωB97M-V": {"dipole_moment_D": 1.38, "mean_polarisability_Å³": 14.0}, "atoms_in_ωB97X-D3(BJ)_Å": "Si 0.000 0.000 0.000; C 0.055 0.335 1.844; H -0.763 -0.185 2.366; H 1.010 -0.007 2.273; H -0.043 1.416 2.039; C 1.336 0.968 -0.901; H 1.203 2.048 -0.718; H 1.310 0.793 -1.987; H 2.331 0.672 -0.534; C -1.789 0.369 -2.429; S -1.944 0.587 -0.637; H -2.779 0.547 -2.870; H -1.473 -0.654 -2.676; H -1.079 1.089 -2.858", "run_times": ["ωB97X-D3(BJ) relaxations of a neutral species, with its vibrations, and its single points in four functionals and with spin–orbit coupling, and its ions at that structure, its Hartree–Fock orbitals and its dipole in small fields, in PySCF (14 atoms): 695 s on 4 vCPUs (AMD EPYC).", "ωB97X-D3(BJ) single points of a neutral and its cation, with the neutral's Hartree–Fock orbitals and G0W0 levels, in PySCF (14 atoms): 84 s on 4 vCPUs (Intel Xeon)."]}